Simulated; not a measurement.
{"material": "amorphous SiO₂/largely crystalline HfO₂ with an oxide layer of Sm, at 3.6×10¹⁴ cations/cm²", "family": "thinner and thicker dipole layers between amorphous silica and largely crystalline hafnia", "design": {"dopant": "Sm", "codopant": null, "share": 50, "cations": 4}, "added_cations_1e14_per_cm2": {"Sm": 3.63}, "method": "Learned potentials made this structure. NEP89 quenched the two films, and PET-MAD relaxed them, and then, with every mass set to 25 u, melted the middle of the stack at 5000 K, held it at 3200 K for 4.5 ps, cooled it to 1400 K in 9 ps and then to 100 K, and relaxed it. r²SCAN in our DFT code at 500 eV (PAW, Γ point, dipole correction) then relaxed it for up to 12 steps, towards 0.12 eV/Å. Atoms tagged 0 stayed where the potentials put them, and those tagged 2 moved as one body. The undoped stacks' and crystalline oxides' values were calculated beforehand in our DFT code, with the same PAW files. A threshold shift is the vacuum step of a blank, which is the same stack with a layer of HfO₂, less this stack's. The learned potential is poor for open 4f shells, so it melted Y in place of Sm, and only the DFT relaxation tells the two apart. There Sm is trivalent, with its 4f electrons held in the core, so their levels are left out of the gap. The blank's layer has as many cations as this one. What HSE06 adds to the blank is taken from a blank with eight. No cell was tested for whether bonds still join the silica to the hafnia.", "check_against_measurements": "At this dose the method failed its check. With La, Al and Y, mean shifts from the blank were 0.165 V off, where predicting no shift gives 0.166, though the three came out in the measured order. From the stack with no layer, which wasn't the check's zero, they were 0.05 V off. The measured values were interpolated or scaled from other doses, and the other elements and quantities are unchecked at this one. No measured shift was compared for Sm.", "limits": "There is no silicon channel, gate metal or fixed charge, and the layer was put at the interface by hand. The potentials have no explicit long-range electrostatics. PET-MAD's energies favour large dipoles more than r²SCAN's do, so it probably exaggerates differences between layers. The slab's free faces can set its gap. The melt's height is fixed by an assumed volume for each oxide, which the added thickness mostly repeats.", "note": "This is one small glass. Its step scatters from glass to glass by 0.6 to 1.2 V, depending on the layer, so only the mean of many is a prediction. A state's shares are as our DFT code divides it among the atoms, and another division would give other shares.", "caution": "Some of these results are doubtful; see the notes after them.", "zero_of_the_shifts": "The blank only adds HfO₂ to HfO₂, which should shift nothing, yet its vacuum step lies 0.21 ± 0.05 V from that of the stack with no layer, for an unknown cause. So the zero of these shifts is unsure by about that much, and those from the blank were mostly more negative than the measured ones.", "threshold_shift_of_all_cells_V": {"mean": -0.344, "standard_error": 0.074, "cells": 128, "mean_from_the_stack_with_no_layer": -0.13}, "r2SCAN": {"vacuum_step_hafnia_less_silica_eV": -0.878, "slab_gap_eV": 4.106, "highest_filled_state_shares": {"O": 0.96, "Si": 0.0, "Hf": 0.04, "Sm": 0.0}, "lowest_empty_state_shares": {"O": 0.59, "Si": 0.08, "Hf": 0.11, "Sm": 0.22}, "threshold_shift_V": 0.186, "largest_force_left_eV_per_angstrom": 0.081, "dopants": {"Sm": {"effective_coordination_number": 5.15, "oxygen_bond_angstrom": 2.332, "share_of_its_oxygens_on_Si": 0.58, "share_of_its_oxygens_on_Hf": 0.58}}, "Si_O_Si_bridges": 41, "oxygens_on_one_Si": 14, "O_O_bonds": 0}, "structure_from_the_learned_potentials": {"cell_angstrom": [10.5, 10.5, 28.0], "elements": "O Si O O Si O O O O O O O Si Si O O Si Si O O Si O O O O O O Si Si O Si Si O Si Si Si O Si O O O Si Si O O O O O Si Si O O Si Si O O O O O O Si O O O O Si O O O O Si O O O O Hf O O Hf O O O O O O O Hf O O O O O O Hf O O O O Hf O O O Hf Hf O O Hf Hf O O O O O O O O Hf O Hf O Hf Hf O Hf O Hf O Hf O Hf Hf O Hf O O Hf O Hf Hf O O Hf O Hf Sm O O O Sm O Sm O Sm O", "tags": "1110101000100111000001001001111110110001010111110001001000010100101100101222221122111122212121221122121111222111111212221222212121112121222112111111111111", "positions_angstrom": [[2.433, 4.942, 10.234], [10.408, 6.0, 15.272], [10.236, 4.08, 12.542], [10.174, 3.996, 5.286], [2.891, 5.766, 14.74], [6.128, 1.006, 5.764], [5.597, 1.444, 10.347], [4.032, 7.667, 8.387], [0.287, 7.834, 7.602], [8.171, 8.088, 7.951], [3.959, 9.853, 10.369], [9.475, 1.37, 5.677], [5.433, 10.312, 6.658], [3.561, 3.864, 9.617], [9.78, 8.573, 10.007], [10.446, 9.036, 12.412], [9.619, 8.668, 8.351], [2.504, 10.096, 6.919], [2.319, 4.42, 5.664], [2.261, 8.677, 6.117], [0.765, 8.012, 6.057], [6.923, 6.937, 10.036], [1.303, 0.606, 6.546], [10.314, 9.224, 5.446], [8.721, 7.082, 11.92], [5.412, 8.695, 6.34], [7.575, 3.194, 5.588], [2.258, 6.479, 10.712], [4.661, 7.074, 12.479], [4.892, 4.041, 10.526], [7.397, 6.296, 11.434], [9.239, 3.784, 11.375], [9.962, 3.988, 9.917], [4.936, 7.294, 7.083], [4.507, 7.41, 16.346], [3.99, 1.008, 10.587], [6.409, 2.52, 7.89], [6.594, 1.3, 8.951], [6.242, 6.45, 7.53], [3.198, 2.209, 9.731], [8.523, 5.543, 8.51], [10.156, 7.774, 11.47], [10.264, 0.127, 6.33], [7.979, 0.929, 9.641], [3.816, 4.586, 15.221], [1.311, 5.373, 14.662], [7.813, 4.721, 11.338], [3.798, 7.034, 11.097], [9.132, 2.937, 5.994], [0.816, 5.0, 5.918], [6.099, 10.469, 8.141], [1.989, 7.79, 9.786], [6.217, 2.586, 6.265], [9.75, 4.507, 8.383], [0.818, 6.624, 11.517], [9.269, 3.171, 7.598], [0.504, 5.069, 7.516], [4.152, 6.164, 6.206], [0.719, 6.55, 5.354], [3.59, 1.187, 12.143], [3.755, 4.588, 6.437], [3.534, 6.312, 13.358], [2.544, 9.824, 8.512], [3.454, 4.271, 8.001], [6.756, 2.964, 14.441], [7.463, 6.754, 8.523], [5.694, 7.424, 15.273], [8.359, 2.428, 11.731], [3.888, 0.28, 6.517], [4.923, 3.544, 5.938], [3.265, 8.708, 9.387], [9.679, 10.195, 7.793], [10.388, 9.434, 16.698], [2.76, 2.517, 20.694], [0.034, 2.509, 20.889], [4.164, 7.758, 21.184], [2.792, 0.76, 22.645], [8.044, 0.761, 22.646], [0.567, 6.46, 18.798], [1.528, 9.708, 14.738], [0.028, 6.005, 20.893], [8.038, 4.26, 22.66], [9.604, 7.724, 19.02], [1.873, 0.435, 17.482], [5.636, 2.468, 16.896], [5.553, 4.194, 19.116], [9.411, 4.256, 21.185], [2.788, 4.257, 22.655], [0.354, 0.754, 22.704], [1.816, 7.796, 18.168], [2.752, 6.003, 20.697], [4.855, 6.138, 17.279], [8.002, 6.003, 20.699], [9.131, 4.26, 17.3], [8.011, 2.519, 20.699], [0.035, 9.504, 20.886], [6.977, 0.08, 17.682], [4.708, 7.686, 19.226], [1.502, 2.508, 22.277], [8.041, 7.756, 22.65], [0.049, 6.01, 16.92], [5.6, 7.763, 22.714], [2.036, 0.688, 13.421], [9.808, 9.414, 14.556], [8.034, 2.572, 17.565], [10.121, 7.433, 14.66], [4.164, 4.26, 21.184], [6.753, 2.511, 22.281], [5.281, 9.508, 20.893], [0.203, 1.083, 12.836], [9.477, 0.4, 18.774], [6.081, 6.166, 12.406], [7.377, 5.312, 17.421], [9.902, 4.603, 19.063], [1.963, 2.139, 14.557], [0.35, 7.757, 22.709], [6.273, 2.362, 18.793], [5.604, 0.76, 22.707], [9.416, 7.754, 21.182], [5.597, 4.26, 22.713], [5.449, 9.462, 18.589], [4.17, 0.762, 21.181], [2.789, 7.756, 22.652], [6.748, 6.009, 22.285], [5.285, 2.512, 20.892], [7.11, 1.485, 15.811], [5.278, 6.011, 20.898], [8.583, 9.221, 17.836], [2.759, 9.507, 20.696], [6.162, 6.174, 18.847], [6.554, 9.049, 14.316], [8.136, 9.827, 13.26], [1.501, 9.504, 22.277], [9.295, 4.815, 15.187], [8.011, 9.507, 20.697], [0.023, 1.095, 17.247], [0.347, 4.255, 22.711], [9.421, 0.756, 21.179], [6.751, 9.508, 22.279], [4.919, 0.833, 19.126], [6.997, 8.062, 18.374], [1.497, 6.004, 22.281], [5.88, 0.21, 14.947], [1.986, 9.16, 16.752], [6.229, 3.157, 12.009], [8.108, 8.968, 15.754], [5.19, 8.528, 12.868], [4.229, 8.93, 16.965], [10.483, 2.948, 14.35], [9.262, 1.012, 15.47], [9.07, 0.306, 11.463], [0.138, 2.993, 16.713], [5.772, 4.434, 15.96], [2.998, 7.133, 15.712]]}, "structure_after_r2SCAN": {"cell_angstrom": [10.5, 10.5, 28.0], "elements": "O Si O O Si O O O O O O O Si Si O O Si Si O O Si O O O O O O Si Si O Si Si O Si Si Si O Si O O O Si Si O O O O O Si Si O O Si Si O O O O O O Si O O O O Si O O O O Si O O O O Hf O O Hf O O O O O O O Hf O O O O O O Hf O O O O Hf O O O Hf Hf O O Hf Hf O O O O O O O O Hf O Hf O Hf Hf O Hf O Hf O Hf O Hf Hf O Hf O O Hf O Hf Hf O O Hf O Hf Sm O O O Sm O Sm O Sm O", "tags": "1110101000100111000001001001111110110001010111110001001000010100101100101222221122111122212121221122121111222111111212221222212121112121222112111111111111", "positions_angstrom": [[2.484, 5.03, 10.275], [10.436, 6.398, 15.195], [10.221, 4.422, 12.469], [10.174, 3.996, 5.286], [2.908, 6.208, 14.649], [6.128, 1.006, 5.764], [5.605, 1.445, 10.296], [4.032, 7.667, 8.387], [0.287, 7.834, 7.602], [8.171, 8.088, 7.951], [3.872, 9.936, 10.405], [9.475, 1.37, 5.677], [5.433, 10.312, 6.658], [3.574, 3.925, 9.618], [9.803, 8.599, 9.993], [10.535, 9.181, 12.349], [9.619, 8.668, 8.351], [2.504, 10.096, 6.919], [2.319, 4.42, 5.664], [2.261, 8.677, 6.117], [0.765, 8.012, 6.057], [6.948, 7.021, 10.029], [1.303, 0.606, 6.546], [10.314, 9.224, 5.446], [8.752, 7.199, 11.936], [5.412, 8.695, 6.34], [7.575, 3.194, 5.588], [2.276, 6.573, 10.704], [4.722, 7.381, 12.362], [4.919, 4.11, 10.481], [7.416, 6.422, 11.446], [9.235, 3.952, 11.355], [9.994, 4.023, 9.908], [4.936, 7.294, 7.083], [4.54, 7.889, 16.207], [4.006, 1.078, 10.578], [6.409, 2.52, 7.89], [6.594, 1.3, 8.951], [6.242, 6.45, 7.53], [3.185, 2.273, 9.753], [8.523, 5.543, 8.51], [10.2, 7.874, 11.489], [10.264, 0.127, 6.33], [8.015, 1.044, 9.571], [3.861, 5.049, 15.116], [1.336, 5.79, 14.576], [7.799, 4.846, 11.31], [3.837, 7.272, 10.968], [9.132, 2.937, 5.994], [0.816, 5.0, 5.918], [6.099, 10.469, 8.141], [1.946, 7.805, 9.71], [6.217, 2.586, 6.265], [9.75, 4.507, 8.383], [0.883, 6.745, 11.574], [9.269, 3.171, 7.598], [0.504, 5.069, 7.516], [4.152, 6.164, 6.206], [0.719, 6.55, 5.354], [3.775, 1.389, 12.153], [3.755, 4.588, 6.437], [3.515, 6.757, 13.248], [2.544, 9.824, 8.512], [3.454, 4.271, 8.001], [6.858, 3.337, 14.319], [7.463, 6.754, 8.523], [5.723, 7.839, 15.124], [8.465, 2.56, 11.741], [3.888, 0.28, 6.517], [4.923, 3.544, 5.938], [3.272, 8.709, 9.414], [9.679, 10.195, 7.793], [10.446, 9.881, 16.582], [2.736, 3.077, 20.552], [0.011, 3.069, 20.747], [4.14, 8.319, 21.042], [2.769, 1.32, 22.503], [8.02, 1.321, 22.503], [0.585, 6.94, 18.7], [1.624, 10.016, 14.651], [0.004, 6.566, 20.751], [8.014, 4.82, 22.518], [9.638, 8.249, 18.874], [1.962, 0.847, 17.39], [5.641, 2.957, 16.731], [5.495, 4.746, 18.976], [9.387, 4.816, 21.042], [2.764, 4.818, 22.512], [0.33, 1.314, 22.562], [1.878, 8.225, 18.075], [2.728, 6.563, 20.555], [4.892, 6.654, 17.169], [7.978, 6.564, 20.557], [9.157, 4.721, 17.225], [7.987, 3.08, 20.556], [0.011, 10.064, 20.743], [6.984, 0.551, 17.486], [4.702, 8.242, 19.084], [1.478, 3.068, 22.134], [8.017, 8.317, 22.508], [0.11, 6.431, 16.83], [5.576, 8.324, 22.572], [2.178, 1.001, 13.418], [9.893, 9.795, 14.444], [7.987, 3.1, 17.457], [10.124, 7.825, 14.598], [4.14, 4.82, 21.042], [6.729, 3.072, 22.139], [5.257, 10.068, 20.75], [0.329, 1.268, 12.837], [9.477, 0.891, 18.629], [6.081, 6.386, 12.399], [7.443, 5.847, 17.373], [9.918, 5.1, 18.972], [2.058, 2.473, 14.519], [0.326, 8.317, 22.567], [6.221, 2.936, 18.648], [5.58, 1.32, 22.564], [9.392, 8.315, 21.039], [5.573, 4.82, 22.571], [5.461, 9.992, 18.459], [4.146, 1.322, 21.038], [2.765, 8.317, 22.509], [6.724, 6.569, 22.142], [5.262, 3.072, 20.749], [7.127, 1.9, 15.746], [5.254, 6.572, 20.756], [8.601, 9.69, 17.682], [2.735, 10.067, 20.554], [6.174, 6.715, 18.738], [6.646, 9.434, 14.158], [8.244, 10.113, 13.112], [1.477, 10.064, 22.134], [9.294, 5.24, 15.122], [7.987, 10.067, 20.555], [0.119, 1.515, 17.168], [0.323, 4.816, 22.568], [9.397, 1.316, 21.037], [6.727, 10.069, 22.136], [4.928, 1.37, 18.978], [7.009, 8.584, 18.272], [1.473, 6.564, 22.138], [5.985, 0.634, 14.698], [2.043, 9.57, 16.664], [6.215, 3.131, 12.037], [8.146, 9.375, 15.628], [5.331, 8.825, 12.671], [4.286, 9.421, 16.789], [10.489, 3.259, 14.29], [9.28, 1.424, 15.416], [9.294, 0.452, 11.277], [0.152, 3.422, 16.681], [5.932, 4.989, 15.735], [3.027, 7.588, 15.596]]}, "notes_on_the_results": {"known_limit": "Where our DFT code holds a lanthanide's 4f shell in the core, it uses pslibrary's PAW files with an added f projector. That projector was set by agreement with VASP, so a repeat in VASP isn't wholly independent. "}, "run_times": ["melt and quench of 2 cells with the learned potential PET-MAD, 64 runs (154 atoms): 2,962 to 6,970 s each on 4 vCPUs (AMD EPYC).", "r²SCAN relaxation in our DFT code, 128 runs (154 atoms): 125 to 928 s each on 16 vCPUs (AMD EPYC, Intel Xeon).", "HSE06 single point in our DFT code, 4 runs (154 atoms): 391 to 704 s each on 16 vCPUs (AMD EPYC, Intel Xeon)."]}